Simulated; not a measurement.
{"material": "amorphous SiO₂/largely crystalline HfO₂ with an oxide layer of 50% Ra and 50% Yb", "family": "dipole layers between amorphous silica and largely crystalline hafnia", "design": {"dopant": "Yb", "codopant": "Ra", "share": 50}, "added_cations_1e14_per_cm2": {"Ra": 3.63, "Yb": 3.63}, "method": "Learned potentials made this structure. NEP89 quenched the two films, and PET-MAD relaxed them, and then, with every mass set to 25 u, melted the middle of the stack at 5000 K, held it at 3200 K for 4.5 ps, cooled it to 1400 K in 9 ps and then to 100 K, and relaxed it. r²SCAN in VASP at 420 eV (PAW, Γ point, dipole correction) then relaxed it for up to 12 steps, towards 0.12 eV/Å. Atoms tagged 0 stayed where the potentials put them, and those tagged 2 moved as one body. A threshold shift is the vacuum step of a blank, which is the same stack with a layer of HfO₂, less this stack's. The learned potential is poor for open 4f shells, so it melted Lu in place of Yb, and only the DFT relaxation tells the two apart. There Yb is trivalent, with its 4f electrons held in the core, so their levels are left out of the gap. Our DFT code has no PAW file of Eu, Gd or Yb with 4f in the core, so VASP calculated these cells. The undoped ones are our DFT code's.", "check_against_measurements": "This method missed its check: for six elements, differences between mean shifts were 0.32 V off, where 0.25 was allowed and predicting no change gives 0.44. That supports a large change's direction, and not its size. The other quantities are unchecked. No measured shift was compared for Ra. No measured shift was compared for Yb.", "limits": "There is no silicon channel, gate metal or fixed charge, and the layer was put at the interface by hand. The potentials have no explicit long-range electrostatics. PET-MAD's energies favour large dipoles more than r²SCAN's do, so it probably exaggerates differences between layers. The slab's free faces can set its gap. The melt's height is fixed by an assumed volume for each oxide, which the added thickness mostly repeats.", "note": "This is one small glass. Its step scatters from glass to glass by 0.6 to 1.2 V, depending on the layer, so only the mean of many is a prediction. A state's shares are of its weight inside VASP's PAW spheres, and another division would give other shares.", "zero_of_the_shifts": "The blank only adds HfO₂ to HfO₂, which should shift nothing, yet its vacuum step lies 0.26 ± 0.05 V from that of the stack with no layer, for an unknown cause. So the zero of these shifts is unsure by about that much, and those from the blank were mostly more negative than the measured ones.", "threshold_shift_of_all_cells_V": {"mean": -0.791, "standard_error": 0.085, "cells": 128, "mean_from_the_stack_with_no_layer": -0.526}, "r2SCAN": {"vacuum_step_hafnia_less_silica_eV": -0.847, "slab_gap_eV": 4.183, "highest_filled_state_shares": {"O": 0.94, "Si": 0.0, "Hf": 0.03, "Ra": 0.02, "Yb": 0.01}, "lowest_empty_state_shares": {"O": 0.14, "Si": 0.0, "Hf": 0.85, "Ra": 0.0, "Yb": 0.01}, "threshold_shift_V": -0.647, "largest_force_left_eV_per_angstrom": 0.119, "dopants": {"Ra": {"effective_coordination_number": 6.03, "oxygen_bond_angstrom": 2.838, "share_of_its_oxygens_on_Si": 0.45, "share_of_its_oxygens_on_Hf": 0.6}, "Yb": {"effective_coordination_number": 5.03, "oxygen_bond_angstrom": 2.183, "share_of_its_oxygens_on_Si": 0.28, "share_of_its_oxygens_on_Hf": 0.72}}, "Si_O_Si_bridges": 43, "oxygens_on_one_Si": 10, "O_O_bonds": 0}, "HSE06_on_that_structure": {"slab_gap_eV": 5.257}, "structure_from_the_learned_potentials": {"cell_angstrom": [10.5, 10.5, 30.0], "elements": "O Si Si O O Si Si O O Si O O Si O O O O O Si O O O O O O O O O Si O O Si O O O Si Si O O O Si O O O Si O O Si O O Si Si Si O Si O O O O Si O O Si Si Si O Si Si O O O O Hf Hf O Hf Hf O O O Hf Hf O O O O O O O O O O Hf O O O Hf Hf Hf O O O O O O Hf O Hf O O O O O O O O O Hf Hf Hf O O O Hf O O O Hf O O Hf Hf Hf O O Hf O O Hf O O Hf O Hf Ra Ra O O Yb O O Yb Yb Ra O Yb O O Ra O O O", "tags": "100010111110100100110000101010101110111100001000010111000110101000100110121112112212122212122221121221112221121211222221211111121211212222111122111111111111111111", "positions_angstrom": [[10.331, 0.188, 10.042], [2.773, 7.508, 6.283], [5.548, 6.995, 7.087], [3.584, 1.217, 8.028], [2.391, 0.994, 10.373], [3.217, 6.475, 8.793], [0.069, 4.176, 10.326], [0.7, 1.436, 12.323], [4.662, 10.303, 9.756], [5.968, 10.036, 10.645], [8.15, 2.457, 9.531], [2.497, 7.604, 7.883], [4.78, 8.966, 12.396], [8.548, 8.969, 6.125], [0.393, 4.509, 6.862], [1.89, 6.821, 12.333], [6.854, 7.806, 7.599], [10.115, 5.268, 9.225], [3.787, 1.15, 9.591], [5.072, 4.296, 18.604], [9.142, 8.653, 8.696], [6.147, 5.694, 6.326], [2.276, 0.732, 5.896], [8.913, 0.657, 7.662], [0.442, 2.681, 9.868], [10.33, 0.14, 5.518], [4.842, 8.26, 13.796], [8.212, 4.478, 7.569], [2.099, 8.002, 11.258], [4.796, 1.503, 5.746], [9.214, 4.089, 11.266], [2.027, 4.667, 6.815], [2.977, 6.902, 10.34], [3.171, 9.071, 11.902], [4.698, 2.378, 10.13], [0.05, 9.358, 9.116], [5.172, 3.906, 9.792], [7.341, 3.699, 14.76], [9.186, 5.613, 15.341], [5.456, 0.044, 12.24], [6.69, 4.342, 7.026], [7.545, 0.778, 5.402], [4.416, 7.71, 6.131], [2.776, 3.269, 6.406], [7.628, 5.245, 15.268], [5.593, 3.934, 8.168], [2.401, 5.958, 5.848], [9.656, 5.201, 7.677], [9.346, 6.672, 7.066], [7.574, 2.284, 12.179], [8.824, 0.057, 6.13], [0.817, 1.316, 10.73], [2.752, 5.456, 11.512], [0.957, 8.48, 10.224], [1.202, 10.078, 6.223], [2.55, 5.073, 8.304], [4.798, 6.534, 8.447], [1.356, 4.695, 11.134], [3.969, 4.831, 10.394], [6.364, 1.635, 6.159], [6.547, 4.193, 10.624], [6.475, 1.238, 7.741], [7.828, 3.231, 10.936], [3.366, 1.736, 6.513], [7.773, 1.135, 8.724], [0.888, 9.844, 7.814], [3.52, 4.248, 14.329], [8.456, 7.984, 7.391], [6.737, 3.186, 5.914], [2.049, 3.876, 14.932], [7.292, 0.052, 9.91], [1.851, 8.677, 5.63], [6.104, 5.906, 18.624], [4.618, 2.21, 24.172], [0.994, 3.804, 19.063], [8.183, 3.846, 20.538], [1.022, 9.236, 20.303], [2.867, 1.062, 24.596], [6.522, 8.5, 16.386], [3.639, 8.906, 16.122], [2.865, 10.128, 23.069], [6.37, 10.126, 23.067], [4.34, 9.394, 18.638], [4.618, 3.463, 22.591], [1.719, 6.133, 17.748], [6.37, 8.754, 24.537], [9.868, 8.753, 24.549], [8.129, 8.715, 22.586], [1.622, 9.312, 18.305], [2.866, 6.315, 24.598], [6.093, 7.33, 20.169], [4.618, 0.739, 22.782], [9.865, 4.873, 23.073], [8.117, 5.991, 22.778], [6.369, 1.062, 24.595], [2.89, 9.946, 20.881], [5.233, 9.972, 16.689], [4.617, 7.461, 24.169], [2.921, 7.742, 17.867], [1.11, 8.715, 22.586], [8.12, 3.465, 22.589], [4.722, 6.884, 17.515], [3.0, 2.045, 20.16], [10.268, 2.892, 16.564], [1.117, 0.742, 22.78], [2.864, 4.874, 23.076], [4.616, 5.988, 22.783], [0.054, 1.13, 17.391], [4.68, 1.154, 17.732], [6.369, 3.503, 24.544], [8.098, 5.778, 19.411], [8.12, 0.742, 22.777], [2.872, 7.5, 19.906], [9.757, 10.0, 21.002], [1.116, 3.464, 22.593], [2.863, 8.754, 24.537], [6.367, 6.313, 24.596], [8.12, 2.209, 24.171], [6.367, 4.875, 23.073], [8.149, 0.52, 20.034], [4.619, 8.714, 22.586], [10.378, 7.502, 20.194], [10.011, 4.702, 21.019], [5.297, 7.075, 15.416], [8.672, 0.816, 18.139], [6.31, 10.072, 20.907], [0.085, 10.413, 15.884], [8.119, 7.461, 24.169], [2.825, 4.674, 20.987], [9.863, 3.501, 24.547], [8.321, 7.582, 20.478], [2.986, 0.649, 18.749], [1.114, 7.462, 24.17], [6.374, 4.659, 21.006], [9.864, 6.309, 24.598], [9.868, 10.123, 23.071], [9.867, 1.058, 24.598], [1.115, 5.99, 22.782], [4.738, 8.759, 20.494], [8.15, 8.946, 19.191], [7.017, 2.276, 19.872], [0.965, 2.628, 20.583], [2.867, 3.504, 24.548], [1.117, 2.208, 24.175], [10.083, 3.57, 13.872], [9.143, 8.177, 16.602], [4.354, 2.862, 14.213], [6.819, 6.351, 14.396], [1.3, 5.798, 19.985], [9.461, 2.154, 20.553], [6.057, 0.688, 15.338], [6.148, 2.0, 13.704], [1.56, 3.954, 17.018], [2.163, 0.381, 14.387], [4.189, 5.403, 15.247], [4.555, 3.461, 20.454], [2.078, 1.698, 17.238], [6.93, 5.484, 16.78], [6.712, 2.64, 17.162], [5.77, 8.474, 11.159], [3.408, 4.831, 12.819], [0.894, 0.823, 19.455]]}, "structure_after_r2SCAN": {"cell_angstrom": [10.5, 10.5, 30.0], "elements": "O Si Si O O Si Si O O Si O O Si O O O O O Si O O O O O O O O O Si O O Si O O O Si Si O O O Si O O O Si O O Si O O Si Si Si O Si O O O O Si O O Si Si Si O Si Si O O O O Hf Hf O Hf Hf O O O Hf Hf O O O O O O O O O O Hf O O O Hf Hf Hf O O O O O O Hf O Hf O O O O O O O O O Hf Hf Hf O O O Hf O O O Hf O O Hf Hf Hf O O Hf O O Hf O O Hf O Hf Ra Ra O O Yb O O Yb Yb Ra O Yb O O Ra O O O", "tags": "100010111110100100110000101010101110111100001000010111000110101000100110121112112212122212122221121221112221121211222221211111121211212222111122111111111111111111", "positions_angstrom": [[10.318, 0.196, 10.01], [2.773, 7.508, 6.283], [5.548, 6.995, 7.087], [3.584, 1.217, 8.028], [2.378, 0.981, 10.329], [3.217, 6.475, 8.793], [0.049, 4.164, 10.33], [0.683, 1.432, 12.269], [4.679, 10.31, 9.74], [5.973, 10.003, 10.635], [8.136, 2.464, 9.512], [2.497, 7.604, 7.883], [4.786, 8.899, 12.38], [8.548, 8.969, 6.125], [0.393, 4.509, 6.862], [1.89, 6.817, 12.315], [6.854, 7.806, 7.599], [10.115, 5.268, 9.225], [3.788, 1.144, 9.592], [5.134, 4.081, 18.57], [9.142, 8.653, 8.696], [6.147, 5.694, 6.326], [2.276, 0.732, 5.896], [8.913, 0.657, 7.662], [0.438, 2.684, 9.825], [10.33, 0.14, 5.518], [4.834, 8.156, 13.753], [8.212, 4.478, 7.569], [2.104, 8.005, 11.249], [4.796, 1.503, 5.746], [9.197, 4.059, 11.263], [2.027, 4.667, 6.815], [2.963, 6.904, 10.326], [3.184, 9.065, 11.872], [4.683, 2.385, 10.133], [0.05, 9.358, 9.116], [5.164, 3.912, 9.799], [7.215, 3.527, 14.721], [9.053, 5.473, 15.192], [5.474, -0.014, 12.228], [6.69, 4.342, 7.026], [7.545, 0.778, 5.402], [4.416, 7.71, 6.131], [2.776, 3.269, 6.406], [7.499, 5.099, 15.162], [5.593, 3.934, 8.168], [2.401, 5.958, 5.848], [9.656, 5.201, 7.677], [9.346, 6.672, 7.066], [7.538, 2.23, 12.146], [8.824, 0.057, 6.13], [0.813, 1.321, 10.69], [2.721, 5.442, 11.512], [0.953, 8.484, 10.222], [1.202, 10.078, 6.223], [2.55, 5.073, 8.304], [4.798, 6.534, 8.447], [1.336, 4.687, 11.12], [3.965, 4.852, 10.377], [6.364, 1.635, 6.159], [6.544, 4.192, 10.62], [6.475, 1.238, 7.741], [7.812, 3.213, 10.934], [3.366, 1.736, 6.513], [7.773, 1.135, 8.724], [0.888, 9.844, 7.814], [3.41, 4.133, 14.29], [8.456, 7.984, 7.391], [6.737, 3.186, 5.914], [1.958, 3.652, 14.865], [7.297, 0.038, 9.9], [1.851, 8.677, 5.63], [6.089, 5.723, 18.535], [4.629, 1.968, 24.105], [1.015, 3.584, 19.035], [8.18, 3.605, 20.482], [1.036, 8.984, 20.253], [2.878, 0.819, 24.53], [6.432, 8.32, 16.339], [3.611, 8.669, 16.084], [2.876, 9.885, 23.002], [6.381, 9.883, 23.0], [4.286, 9.161, 18.593], [4.628, 3.22, 22.524], [1.649, 5.941, 17.721], [6.381, 8.511, 24.47], [9.879, 8.51, 24.482], [8.14, 8.472, 22.519], [1.592, 9.114, 18.262], [2.876, 6.072, 24.531], [6.062, 7.108, 20.107], [4.629, 0.496, 22.715], [9.876, 4.63, 23.006], [8.128, 5.748, 22.711], [6.38, 0.818, 24.528], [2.896, 9.728, 20.837], [5.159, 9.785, 16.644], [4.628, 7.218, 24.102], [2.865, 7.537, 17.833], [1.12, 8.472, 22.519], [8.131, 3.222, 22.522], [4.649, 6.673, 17.513], [2.996, 1.829, 20.141], [10.19, 2.695, 16.601], [1.128, 0.499, 22.713], [2.875, 4.631, 23.009], [4.627, 5.745, 22.716], [0.031, 0.917, 17.372], [4.678, 0.939, 17.783], [6.38, 3.26, 24.477], [8.082, 5.556, 19.326], [8.131, 0.499, 22.71], [2.759, 7.317, 19.869], [9.786, 9.787, 20.953], [1.127, 3.221, 22.526], [2.874, 8.511, 24.47], [6.378, 6.07, 24.529], [8.131, 1.966, 24.104], [6.378, 4.632, 23.006], [8.17, 0.277, 20.012], [4.63, 8.47, 22.519], [10.364, 7.27, 20.175], [9.992, 4.488, 20.969], [5.19, 6.922, 15.39], [8.67, 0.553, 18.13], [6.303, 9.832, 20.858], [0.041, 10.282, 15.84], [8.13, 7.218, 24.102], [2.853, 4.454, 20.934], [9.874, 3.258, 24.48], [8.322, 7.306, 20.426], [2.961, 0.444, 18.725], [1.125, 7.219, 24.103], [6.398, 4.425, 20.975], [9.875, 6.066, 24.531], [9.879, 9.88, 23.004], [9.878, 0.815, 24.531], [1.126, 5.747, 22.715], [4.746, 8.55, 20.434], [8.146, 8.69, 19.18], [7.011, 2.021, 19.892], [0.976, 2.392, 20.536], [2.878, 3.261, 24.481], [1.128, 1.965, 24.108], [9.914, 3.275, 13.877], [9.105, 7.957, 16.532], [4.253, 2.757, 14.105], [6.615, 6.141, 14.284], [1.291, 5.576, 19.958], [9.47, 1.938, 20.497], [5.848, 0.536, 15.262], [6.082, 1.91, 13.683], [1.479, 3.764, 16.979], [2.238, 0.571, 14.419], [4.005, 5.285, 15.258], [4.595, 3.207, 20.386], [2.053, 1.514, 17.212], [6.848, 5.368, 16.684], [6.79, 2.408, 17.17], [5.766, 8.434, 11.113], [3.356, 4.782, 12.806], [0.903, 0.609, 19.429]]}, "run_times": ["melt and quench of 2 cells with the learned potential PET-MAD, 64 runs (162 atoms): 2,057 to 6,083 s each on 4 vCPUs (AMD EPYC, Intel Xeon).", "r²SCAN relaxation in VASP, 128 runs (162 atoms): 1,213 to 7,098 s each on 16 vCPUs (AMD EPYC, Intel Xeon).", "HSE06 single point in VASP, 4 runs (162 atoms): 1,849 to 2,240 s each on 16 vCPUs (AMD EPYC, Intel Xeon)."]}